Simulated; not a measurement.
{"formula": "Ba3Ag4Au4", "space_group": "Immm", "property": "orbital make-up of the electronic states", "method": {"name": "r²SCAN, with Löwdin's projections of the states", "program": "our DFT code", "known_error": "In our tests on 61 crystals, our DFT code and VASP agreed within 0.05 eV on a centre and 1 point on a share nine times in ten, but another choice of orbitals often changes a share by 10 to 60% of itself, and typically moves a centre by 0.1 eV, or by 0.3 for an early metal's d and 0.7 for a metal's p."}, "notes": ["Our DFT code projects the states on free atoms' orbitals, made orthogonal by Löwdin's method, and our own script averages over energy, so counts and shares are approximate.", "A shell's centre is the mean energy of the middle 80% of its filled states, over all its element's atoms, and its marks are the means around their 10% and 90% points. Its count includes its share of the bonds, so a formally empty shell has one too.", "Energies are from the Fermi level, and states are counted down to −12 eV, or −17 for Ba 5p. A shell may have gaps between its marks, so its centre is a mean and needn't be a level. Weight in a distant band can pull a mark far out, and the centre too.", "Densities of states are of both spins, and are converged to about 5%, except beside narrow peaks and in dips. Those at the Fermi level are averaged over about 0.1 eV, so beside a steep edge they take in its tail.", "The empty d shell of Ba is projected on for the shares, and not for the counts.", "The d shell of Ba is wide enough to take in part of the neighbours' states, so its weight at the Fermi level can be too high.", "These states are calculated without spin–orbit coupling, which would split Au 5d and Ba 5p."], "caution": "Some of these results are doubtful; see the notes after them.", "structure": {"cell": {"a": 4.365, "b": 4.648, "c": 29.227}, "sites": [["Ba", "2a", 0, 0, 0], ["Ba", "4j", 0.5, 0, 0.3512], ["Ag", "4i", 0, 0, 0.2523], ["Ag", "4j", 0.5, 0, 0.0984], ["Au", "4i", 0, 0, 0.452], ["Au", "4j", 0.5, 0, 0.192]], "relaxed_in": "r²SCAN", "starting_structure": "a calculated one from the Alexandria database"}, "values": {"filled_shells": {"Ba 5p": {"electrons_per_atom": 6.0, "centre_eV": -13.96, "lower_mark_eV": -14.1, "upper_mark_eV": -13.8}, "Ag 4d": {"electrons_per_atom": 9.9, "centre_eV": -4.66, "lower_mark_eV": -5.6, "upper_mark_eV": -3.3}, "Au 5d": {"electrons_per_atom": 9.8, "centre_eV": -4.38, "lower_mark_eV": -5.5, "upper_mark_eV": -3.2}}, "states_at_the_fermi_level_per_eV_per_atom": 0.31, "mean_states_per_eV_per_atom_in_ranges_from_the_fermi_level": {"−1.5 to 0 eV": 0.3, "−0.3 to 0 eV": 0.31, "0 to 0.3 eV": 0.27, "0 to 1.5 eV": 0.53}, "shares_at_the_fermi_level_percent": {"Ba 5d": 40, "Au 5d": 5, "Ag 4d": 4, "the rest": 52}, "states_at_the_fermi_level_per_eV_per_atom_of_its_element": {"Ba 5d": 0.45, "Ag 4d": 0.03, "Au 5d": 0.041}}, "ground_state": {"method": "r²SCAN", "program": "our DFT code", "energy_above_hull_meV_per_atom": 35, "magnetic_order": "none"}, "notes_on_the_results": {"notes": ["Within 1.5 eV of the Fermi level the density of states, per eV and atom and averaged over about 0.1 eV, is highest (0.75) at +1.45 eV. Within 1.5 eV of the Fermi level it is lowest (0.23) at −0.75 eV.", "The rest of the states lies in shells that aren't named, such as most elements' outer s, or in no orbital, as between the atoms. At the Fermi level it is so large that the named shells are a poor description. Most metals' empty p shells aren't projected on, so their neighbours' counts and shares take in part of that weight."]}, "run_times": {"this_property": ["Our DFT code, r²SCAN single point with density of states, 2 runs (11 atoms, 8×8×8 k-mesh, 15×15×15 k-mesh for the density of states): 83 to 86 s each on 16 vCPUs (AMD EPYC).", "Of these, the runs added for the analysis of the shells (methods run: r²SCAN) used 23 vCPU-minutes.", "Of these, the runs added for the analysis of the Fermi level (methods run: r²SCAN) used 22 vCPU-minutes.", "A calculation may also rest on runs that weren't added for it."]}}